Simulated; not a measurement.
{"molecule": "VH2", "what": "How vanadium dihydride ionises, takes up an electron and breaks into ions, in the gas", "formula": "H2V", "about": "Each species is calculated as one molecule in vacuum, in its lowest form found. Molecules are chosen to fill series, and some have never been made.", "series": ["The ions of MH2, in the gas", "The ions of VX2, in the gas", "The ions of VHₙ, in the gas", "Ions by the loss of H from MH2, in the gas", "Ions by the loss of X from VX2, in the gas", "Ions by the loss of H from VHₙ, in the gas"], "method": {"program": "PySCF 2.15.1, with density fitting. Our own code converges most of its orbitals, by direct minimisation, moves the atoms, and does some of its sums in a faster order.", "structures": "Relaxed in ωB97X-D3(BJ) and def2-TZVP (def2-SVP on C and H past 12 atoms), with core potentials beyond Kr, and with diffuse s and p functions for an anion. Differences of its forces gave the harmonic vibrations. Hirshfeld's charges and spins rest on spherical, spin-restricted Hartree–Fock atoms in their ground configurations, with fractional fillings.", "search": "A neutral's shapes, conformers and spins were searched with the learned potential OrbMol-v2, and then with DFT. Each ion was relaxed in its likely spins, first in def2-SVP, from the neutral's structure, from forms that the potential proposed and, with up to 8 atoms, from stretched and bent ones. It's the lowest form that any start reached, even if its bonds changed. Other isomers weren't searched for, and may lie lower.", "energies": "Differences of single points on those structures, with all electrons and scalar relativity (X2C), in x2c-TZVPPall with diffuse s, p and d functions (on H, x2c-TZVPall with a diffuse s). Each electronic state is the lowest found in ωB97X-D3(BJ), and the other methods start from it. Open shells are unrestricted, and so is a singlet where that was found to lower it. The main method is ωB97M-V, whose VV10 term is added after convergence, and B2GP-PLYP is a double hybrid. Each species has the spin that is lowest in ωB97M-V, unless all three other functionals put another lower. PBE0, and r²SCAN more so, tend to spread a hole or an extra electron too widely, which makes such ions too stable. An anion counts only if it holds its electron, in ωB97M-V and at its own structure, since the energy of one that doesn't depends on the basis.", "CCSD(T)": "On BHandHLYP's determinant of the same state, in x2c-QZVPPall with diffuse s to f functions (on H, x2c-TZVPPall with diffuse s and p). The empty orbitals are cut to the natural ones with fillings over about 10⁻⁴, and MP2 adds the rest. The valence is correlated, with the outer core of groups 1 to 12 and the filled d shell of groups 13 and 14. It isn't extrapolated to a complete basis.", "shared_terms": "Every method's value includes the same spin–orbit shift, from two-component X2C with Boettger's screening, in a split-valence basis, with 30% exact and 70% non-collinear Slater exchange, whose spin part is scaled where a transition metal's spin would otherwise change. In tests that scaling itself lowered a state by up to 0.14 eV (2% of an ionisation energy), and which states had it isn't recorded. The shift can also miss much of a degenerate level's lowering, which matters most in small radicals of heavy metals. Adiabatic values and thresholds are for 0 K, with the same unscaled zero-point energies. Vertical ones have none. An affinity is positive where the anion lies below the neutral."}, "checks_against_measurements": ["On 24 measured vertical ionisation energies of transition metals' compounds (d⁰ and d¹⁰ halides and oxides, metallocenes and two carbonyls), ωB97M-V is off by a mean of 0.22 eV (2.3%), which passes the limit of 5% that was set beforehand, as do its trends. It had no case like this one, so this counts as unchecked.", "On 23 measured adiabatic ionisation energies of transition metals' compounds (small oxides, carbonyls, Cp compounds and three monofluorides), ωB97M-V is off by a mean of 0.22 eV (2.9%), which passes the limit of 5% that was set beforehand, as do its trends. It had no case like this one, so this counts as unchecked.", "On 36 measured adiabatic electron affinities of transition metals' compounds (mostly oxides and carbonyls, with only two halides), ωB97M-V is off by a mean of 0.20 eV (9.8%), which passes the limit of 12% that was set beforehand, as do its trends. It had no case like this one, so this counts as unchecked.", "On 14 measured vertical detachment energies (two thirds of them of metal halides' closed-shell anions), ωB97M-V is off by a mean of 0.13 eV (2.7%), but that is too few to judge. It gave no value for 1 more. Its mean signed error is -2.0%, and its largest is 0.22 eV. Its differences between related molecules are 17% off, and 5 of the 5 that are clearly not zero have the right sign. The other methods' mean errors are PBE0-D3(BJ) 11.1% on 14, r²SCAN-D4 15.0% on 14, B2GP-PLYP-D3(BJ) 5.4% on 14, CCSD(T) 1.2% on 14.", "On 16 measured thresholds of dissociative ionisation (of halomethanes, three hydrides and three carbonyls), ωB97M-V is off by a mean of 0.25 eV (2.1%), which passes the limit of 3% that was set beforehand, as do its trends. It had no case like this one, so this counts as unchecked.", "Vertical affinities and the other thresholds have no check of their own."], "check_of_the_search": "120 of these molecules, of up to 25 atoms, were drawn at random and calculated again from other starts, with twice the search. Of 63 main-group ones, 59 kept their ionisation energies and adiabatic affinity within 0.05 eV (about 0.5% of an ionisation energy), and in 1 a value changed by over 0.2 eV or only one search found the ion. Of 57 with a transition metal, 54 kept their ionisation energies and adiabatic affinity within 0.05 eV (about 0.5% of an ionisation energy), and in none a value changed by over 0.2 eV or only one search found the ion.", "check_in_a_second_code": "Psi4 1.11 repeated ωB97M-V's single points for 56 small molecules drawn at random, from its own first guess and with no search for the electronic state. Of 99 adiabatic ionisation energies and affinities, 88 agree within 0.02 eV (about 0.2% of an ionisation energy, or 1% of an affinity), and 9 differ by over 0.1 eV. In 8 of those Psi4's total energies are the higher, as they would be if it stopped in a higher state. The median difference is 0.3 meV. ", "doubts": ["Some of these results are doubtful; see the notes after them."], "ionisation": {"vertical_ionisation_energy": {"eV": {"ωB97M-V": 8.27, "PBE0-D3(BJ)": 8.26, "r²SCAN-D4": 8.24, "B2GP-PLYP-D3(BJ)": 8.31, "CCSD(T)": 8.24}, "agreement": "They agree on its sign, and span 0.07 eV (1% of ωB97M-V's).", "of_which_eV": {"spin–orbit": 0.0}}, "adiabatic_ionisation_energy": {"the_ion_is": "rearranged", "eV": {"ωB97M-V": 6.82, "PBE0-D3(BJ)": 6.75, "r²SCAN-D4": 6.94, "B2GP-PLYP-D3(BJ)": 6.62, "CCSD(T)": 6.88}, "agreement": "They agree on its sign, and span 0.32 eV (5% of ωB97M-V's).", "of_which_eV": {"zero-point": 0.16, "spin–orbit": 0.0}}, "the_ion's_relaxation_from_the_neutral's_structure_in_ωB97M-V_eV": -1.61, "the_orbital_that_is_emptied_in_ωB97M-V": {"percent_on": {"V 3d": 98}, "rms_radius_Å": 0.9, "without_that_electron_it_is_a": "triplet"}, "notes": ["VH2⁺ has 1 new H–H contact at a bonding distance (0.77 Å).", "A spectrum is unlikely to show the adiabatic value, since that form is so unlike the neutral, and a barrier may lie between them.", "In the search's def2-SVP, the lowest form with the neutral's bonds is a triplet 1.5 eV higher, which may not be a minimum."]}, "attachment": {"vertical_electron_affinity": {"eV": {"ωB97M-V": 0.58, "PBE0-D3(BJ)": 0.74, "r²SCAN-D4": 0.82, "B2GP-PLYP-D3(BJ)": 0.48, "CCSD(T)": 0.65}, "agreement": "They agree on its sign, and span 0.34 eV (59% of ωB97M-V's).", "of_which_eV": {"spin–orbit": 0.0}}, "adiabatic_electron_affinity": {"eV": {"ωB97M-V": 0.7, "PBE0-D3(BJ)": 0.78, "r²SCAN-D4": 0.76, "B2GP-PLYP-D3(BJ)": 0.66, "CCSD(T)": 0.71}, "agreement": "They agree on its sign, and span 0.12 eV (17% of ωB97M-V's).", "of_which_eV": {"zero-point": 0.05, "spin–orbit": 0.0}}, "anion's_vertical_detachment_energy": {"eV": {"ωB97M-V": 1.0, "PBE0-D3(BJ)": 1.2, "r²SCAN-D4": 1.32, "B2GP-PLYP-D3(BJ)": 0.92, "CCSD(T)": 0.97}, "agreement": "They agree on its sign, and span 0.40 eV (40% of ωB97M-V's).", "of_which_eV": {"spin–orbit": 0.0}}, "the_ion's_relaxation_from_the_neutral's_structure_in_ωB97M-V_eV": -0.07, "the_extra_electron's_orbital_in_the_relaxed_anion_in_ωB97M-V": {"percent_on": {"V 3d": 56, "V 4s": 41}, "rms_radius_Å": 1.9, "without_that_electron_it_is_a": "quartet"}}, "breaking": {"a_threshold_is": "The least energy that an electron has to bring, for two parts at rest in their lowest forms. An ion can appear later than that, since no barrier or rate of breaking is calculated, and attachment happens only at the molecule's resonances, which aren't calculated either. A negative threshold means that the step gives out energy. To break a bond into neutrals or an ion pair, an electron usually has to excite the molecule first, which can take several eV more than the energy given. Only the breaks that are listed were calculated, and another, such as one within a ligand or the loss of H2 or HX, may need less.", "breaks": [{"parts": [{"species": "VH", "name": "vanadium monohydride", "spins": {"VH": "quintet", "VH⁺": "quartet", "VH⁻": "quartet"}, "in_ωB97M-V_eV": {"adiabatic ionisation energy": 6.93, "adiabatic electron affinity": 0.57}}, {"species": "H", "name": "hydrogen atom", "spins": {"H": "doublet", "H⁺": "singlet", "H⁻": "singlet"}, "in_ωB97M-V_eV": {"adiabatic ionisation energy": 13.45, "adiabatic electron affinity": 0.76}}], "thresholds": [{"bond dissociation energy at 0 K": "VH2 → VH + H", "eV": {"ωB97M-V": 2.55, "PBE0-D3(BJ)": 2.32, "r²SCAN-D4": 2.4, "B2GP-PLYP-D3(BJ)": 2.43, "CCSD(T)": 2.54}, "agreement": "They agree on its sign, and span 0.23 eV (9% of ωB97M-V's).", "of_which_eV": {"zero-point": -0.14, "spin–orbit": 0.0}}, {"dissociative ionisation": "e⁻ + VH2 → VH⁺ + H + 2 e⁻", "eV": {"ωB97M-V": 9.48, "PBE0-D3(BJ)": 9.45, "r²SCAN-D4": 9.65, "B2GP-PLYP-D3(BJ)": 9.32, "CCSD(T)": 9.5}, "agreement": "They agree on its sign, and span 0.33 eV (3% of ωB97M-V's).", "of_which_eV": {"zero-point": -0.12, "spin–orbit": 0.0}, "dissociation_energy_of_VH2⁺_into_these_in_ωB97M-V_eV": 2.66}, {"dissociative ionisation": "e⁻ + VH2 → VH + H⁺ + 2 e⁻", "eV": {"ωB97M-V": 16.0, "PBE0-D3(BJ)": 15.96, "r²SCAN-D4": 16.01, "B2GP-PLYP-D3(BJ)": 16.0, "CCSD(T)": 16.15}, "agreement": "They agree on its sign, and span 0.19 eV (1% of ωB97M-V's).", "of_which_eV": {"zero-point": -0.14, "spin–orbit": 0.0}, "dissociation_energy_of_VH2⁺_into_these_in_ωB97M-V_eV": 9.18}, {"dissociative attachment": "e⁻ + VH2 → VH⁻ + H", "eV": {"ωB97M-V": 1.98, "PBE0-D3(BJ)": 1.87, "r²SCAN-D4": 1.96, "B2GP-PLYP-D3(BJ)": 1.91, "CCSD(T)": 1.85}, "agreement": "They agree on its sign, and span 0.13 eV (7% of ωB97M-V's).", "of_which_eV": {"zero-point": -0.15, "spin–orbit": 0.0}, "dissociation_energy_of_VH2⁻_into_these_in_ωB97M-V_eV": 2.68}, {"dissociative attachment": "e⁻ + VH2 → VH + H⁻", "eV": {"ωB97M-V": 1.78, "PBE0-D3(BJ)": 1.74, "r²SCAN-D4": 1.72, "B2GP-PLYP-D3(BJ)": 1.92, "CCSD(T)": 1.82}, "agreement": "They agree on its sign, and span 0.20 eV (11% of ωB97M-V's).", "of_which_eV": {"zero-point": -0.14, "spin–orbit": 0.0}, "dissociation_energy_of_VH2⁻_into_these_in_ωB97M-V_eV": 2.49}, {"ion pair": "e⁻ + VH2 → VH⁺ + H⁻ + e⁻", "eV": {"ωB97M-V": 8.72, "PBE0-D3(BJ)": 8.86, "r²SCAN-D4": 8.97, "B2GP-PLYP-D3(BJ)": 8.82, "CCSD(T)": 8.78}, "agreement": "They agree on its sign, and span 0.25 eV (3% of ωB97M-V's).", "of_which_eV": {"zero-point": -0.12, "spin–orbit": 0.0}}]}], "notes": ["In ωB97M-V the lowest dissociative ionisation here is e⁻ + VH2 → VH⁺ + H + 2 e⁻, at 9.48 eV. It's the lowest in the other methods too.", "In ωB97M-V the lowest dissociative attachment here is e⁻ + VH2 → VH + H⁻, at 1.78 eV. It's the lowest in the other methods too."]}, "structures": [{"species": "VH2", "spin": "quartet", "⟨S²⟩_in_ωB97M-V": 3.77, "spins_relaxed": ["doublet", "quartet"], "starts_relaxed": {"by the learned potential": 14, "by DFT": 10}, "in_ωB97X-D3(BJ)": {"parts": [{"part": "V", "count": 1, "Hirshfeld_charge_e": 0.41, "Hirshfeld_spin": 3.0}, {"part": "H", "count": 2, "distances_Å": {"V–H": 1.718}, "Hirshfeld_charge_e": -0.2, "Hirshfeld_spin": 0.0}], "angles_degrees": {"H–V–H": [124]}, "zero_point_energy_eV": 0.236, "harmonic_wavenumbers_cm⁻¹": "546 1607 1657", "atoms_Å": "V 0.000 0.000 0.000; H -0.347 -1.680 0.106; H 1.346 0.753 0.757"}}, {"species": "VH2⁺", "spin": "quintet", "⟨S²⟩_in_ωB97M-V": 6.0, "spins_relaxed": ["singlet", "triplet", "quintet"], "starts_relaxed": {"by the learned potential": 26, "by DFT": 15}, "in_ωB97X-D3(BJ)": {"parts": [{"part": "V", "count": 1, "Hirshfeld_charge_e": 0.82, "Hirshfeld_spin": 3.92}, {"part": "H", "count": 2, "distances_Å": {"V–H": 2.091}, "Hirshfeld_charge_e": 0.09, "Hirshfeld_spin": 0.04}], "angles_degrees": {"H–V–H": [21]}, "zero_point_energy_eV": 0.393, "harmonic_wavenumbers_cm⁻¹": "954 1318 4068", "atoms_Å": "V 0.000 0.000 0.000; H 1.046 -1.490 1.029; H 1.476 -0.876 1.195"}}, {"species": "VH2⁻", "spin": "quintet", "⟨S²⟩_in_ωB97M-V": 6.01, "spins_relaxed": ["singlet", "triplet", "quintet"], "electronic_energies_of_other_low_spins_over_this_one_eV": {"triplet": {"ωB97M-V": 0.35, "PBE0-D3(BJ)": 0.59, "r²SCAN-D4": 0.54, "B2GP-PLYP-D3(BJ)": 0.6}}, "starts_relaxed": {"by the learned potential": 40, "by DFT": 21}, "in_ωB97X-D3(BJ)": {"parts": [{"part": "V", "count": 1, "Hirshfeld_charge_e": -0.38, "Hirshfeld_spin": 3.89}, {"part": "H", "count": 2, "distances_Å": {"V–H": 1.846}, "Hirshfeld_charge_e": -0.31, "Hirshfeld_spin": 0.06}], "angles_degrees": {"H–V–H": [180]}, "zero_point_energy_eV": 0.186, "harmonic_wavenumbers_cm⁻¹": "255 255 1182 1311", "atoms_Å": "V 0.000 0.000 0.000; H -1.021 -1.488 -0.392; H 1.020 1.488 0.391"}}], "notes_on_the_results": {"doubts": ["In B2GP-PLYP-D3(BJ), VH2⁺ slid away from the electronic state that it started in.", "In ωB97M-V, VH2⁺ at the neutral's structure is a mixture of spins (⟨S²⟩ is 2.17, against 2.00 for a pure triplet), and no energy is corrected for that.", "In r²SCAN-D4 the vertical affinity is above the adiabatic one, by up to 0.12 eV in electronic energy, which a method's own lowest structures and states couldn't give. These are single points on ωB97X-D3(BJ)'s, so at least one of the two values is poor there."]}, "run_times": ["search over shapes, conformers and spins, with the learned potential OrbMol-v2, 2 runs (2 to 3 atoms): 10 to 13 s each on 4 vCPUs (AMD EPYC).", "ωB97X-D3(BJ) relaxations of a neutral species, with its vibrations, and its single points in four functionals and with spin–orbit coupling, and its ions at that structure, its Hartree–Fock orbitals and its dipole in small fields, in PySCF, 3 runs (1 to 3 atoms): 6 to 192 s each on 4 vCPUs (AMD EPYC).", "CCSD(T) in a quadruple-zeta basis, in PySCF, 9 runs (1 to 3 atoms): 4 to 54 s each on 4 vCPUs (AMD EPYC, Intel Xeon).", "search over the ions' shapes, conformers and spins, with the learned potential OrbMol-v2 (3 atoms): 26 s on 4 vCPUs (AMD EPYC).", "ωB97X-D3(BJ) relaxations of a cation, with its vibrations, and its single points in four functionals and with spin–orbit coupling, in PySCF, 3 runs (1 to 3 atoms): 4 to 202 s each on 4 vCPUs (AMD EPYC, Intel Xeon).", "ωB97X-D3(BJ) relaxations of an anion, with its vibrations, and its single points in four functionals and with spin–orbit coupling, in PySCF, 3 runs (1 to 3 atoms): 4 to 309 s each on 4 vCPUs (AMD EPYC)."]}